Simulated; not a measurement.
{"formula": "Sc3ZrSb2", "space_group": "P-4m2", "property": "relaxed structure and formation energy", "method": {"name": "r²SCAN", "program": "dft", "known_error": "On compounds other than oxides and halides in our tests, it missed measured formation enthalpies by 0.06 eV per atom and volumes by 1.6% on average. Its competing phases and elements may have used any of our builds. Put on one zero, their energies agreed within 0.13 meV per atom in nine of ten, but about one magnetic run in fifty ended in another state."}, "notes": ["A learned potential took the relaxation's first steps, and DFT finished it. No distortion of lower symmetry was looked for, except any that an order of spins or orbitals brings, so the crystal may be unstable against one.", "The values with spin–orbit coupling rest on a further run, with no atom moved and the spins started along c. All the others leave it out.", "The hull is built from a list of measured and predicted phases of these elements, in the same method. Most of those were relaxed by a learned potential and then loosely by DFT, which in a few left the potential's cell as it was.", "In our tests the cohesive energies of 22 transition metals missed by 0.4 eV per atom on average, and a compound carries its elements' errors in proportion.", "The states at the Fermi level are averaged over about 0.1 eV.", "A label such as Sc1 counts that element's sites, in the structure's order.", "Our list of phases has no other structure of this formula, so none was compared.", "r²SCAN can give a metal moments that are too large, or that the real one lacks, and can choose the wrong order."], "caution": "Some of these results are doubtful; see the notes after them.", "structure": {"cell": {"a": 4.227, "c": 7.812}, "sites": [["Sc", "1a", 0, 0, 0], ["Sc", "2g", 0, 0.5, 0.3448], ["Zr", "1b", 0.5, 0.5, 0], ["Sb", "2g", 0, 0.5, 0.7206]], "relaxed_in": "r²SCAN", "before_relaxation": {"source": "a calculated one from the Alexandria database", "space_group": "P-4m2", "cell": {"a": 4.237, "c": 7.804}, "sites": [["Sc", "1a", 0, 0, 0], ["Sc", "2g", 0, 0.5, 0.3419], ["Zr", "1b", 0.5, 0.5, 0], ["Sb", "2g", 0, 0.5, 0.72]]}}, "values": {"formation_energy_eV_per_atom": -0.857, "energy_above_hull_meV_per_atom": 14, "cohesive_energy_eV_per_atom": 4.67, "band_gap_eV": 0.0, "states_at_fermi_level_per_eV_per_atom": 0.7, "unenhanced_sommerfeld_coefficient_mJ_per_K2_per_mol_of_atoms": 1.64, "density_g_per_cm3": 5.59, "volume_Å3_per_atom": 23.26, "magnetic_order": "antiferromagnetic", "kind_of_order_is_decided_in_this_method": false, "net_moment_μB_per_formula_unit": 0.0, "formation_energy_with_spin_orbit_eV_per_atom": -0.856, "band_gap_with_spin_orbit_eV": 0.0, "states_at_fermi_level_with_spin_orbit_per_eV_per_atom": 0.7, "dimensions_of_bonding": 3, "is_polar": false, "nearest_neighbours_Å": {"Sc–Sb": 2.94, "Sc–Zr": 2.99}, "neighbours": {"Sc1": "4 Zr at 2.99 Å, 4 Sb at 3.04 Å and 4 Sc at 3.42 Å [cuboctahedron]", "Sc2": "5 Sb (1 at 2.94 and 4 at 3.03 Å), 2 Sc at 3.42 Å and 2 Zr at 3.42 Å", "Zr": "8 Sc (4 at 2.99 and 4 at 3.42 Å) and 4 Sb at 3.04 Å [cuboctahedron]", "Sb": "7 Sc (1 at 2.94, 4 at 3.03 and 2 at 3.04 Å) and 2 Zr at 3.04 Å"}, "lowest_mixture_of_other_formulas": [{"formula": "Sc2Sb", "space_group": "P4/nmm", "share_of_atoms": 0.5, "formation_energy_eV_per_atom": -0.899, "structure_is_from": "the Materials Project"}, {"formula": "ScZrSb", "space_group": "P4/nmm", "share_of_atoms": 0.5, "formation_energy_eV_per_atom": -0.843, "structure_is_from": "our own calculations"}], "energy_above_that_mixture_meV_per_atom": 14}, "notes_on_the_results": {"notes": ["The formation energy is relative to hcp Sc (ferromagnetic in r²SCAN, unlike the real metal; the moments lower that metal by about 40 meV per Sc atom), ω-Zr (lower in r²SCAN than its usual form) and rhombohedral Sb.", "The relaxed crystal is itself among the listed phases, one from Alexandria.", "The magnetic order is undecided, since the lowest states are too close to rank with confidence."]}, "run_times": {"relaxation_and_ground_state": ["The learned potential PET-MAD, first guess at the structure, which DFT may not use (6 atoms): 15 s on 4 vCPUs (AMD EPYC).", "r²SCAN single point, 10 runs: from 8 s (6 atoms, 216 k-points, light settings) to 62 s (12 atoms, 108 k-points, spin-polarised, light settings) on 4 vCPUs (AMD EPYC), summing to 5.8 min.", "r²SCAN single point, 6 runs (spin-polarised): from 26 s to 48 s (both of those: 24 atoms, 72 k-points, light settings) on 16 vCPUs (AMD EPYC), summing to 3.7 min.", "r²SCAN relaxation, 2 runs (spin-polarised): 16 s (6 atoms, 294 k-points, 5 steps) and 65 s (12 atoms, 400 k-points, 4 steps) on 16 vCPUs (AMD EPYC).", "r²SCAN single point (6 atoms, 216 k-points, spin-polarised, light settings): 71 s on 4 vCPUs (AMD EPYC).", "r²SCAN single point with band energies (12 atoms, 400 k-points, bands at 99 k-points, spin-polarised): 63 s on 16 vCPUs (AMD EPYC).", "r²SCAN single point with density of states (12 atoms, 75 k-points, 600-point k-mesh for the density of states, spin-polarised): 29 s on 16 vCPUs (AMD EPYC).", "r²SCAN+SOC single point with density of states (12 atoms, 75 k-points, 600-point k-mesh for the density of states): 44 s on 16 vCPUs (AMD EPYC).", "Together these used 2.4 vCPU-hours."]}}